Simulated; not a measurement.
{"formula": "La3Rh2Ga9", "space_group": "Immm", "property": "Bader charges", "method": {"name": "r²SCAN, with Bader's analysis of the density", "program": "our DFT code", "known_error": "In our tests on over 100 crystals, our DFT code's and VASP's mean charges of an element differed by 0.01 e in the median, and by about 0.3 e at most, in perchlorates, where our DFT code's match a calculation with all the electrons."}, "notes": ["Sites are numbered by element in the order of the structure's list, and are given only where an element's atoms differ by 0.05 e or more.", "A Bader charge is not an oxidation state: in a salt it's usually smaller, and in an alloy it also counts how the atoms share the space.", "Our own script averages the atoms' charges, and gives any maximum of the density on a bond between two like atoms of a non-metal or metalloid to those atoms.", "Electrons between the atoms, as in an electride, count as an atom's unless the density has a maximum there."], "values": {"mean_charges_e": {"La": 1.4, "Rh": -0.85, "Ga": -0.28}, "charges_of_unlike_sites_e": {"La1": 1.35, "La2": 1.42, "Ga1": 0.05, "Ga2": -0.28, "Ga3": -0.35}, "mean_basin_volumes_Å3": {"La": 21.4, "Rh": 20.4, "Ga": 18.3}}, "structure": {"cell": {"a": 4.358, "b": 9.598, "c": 12.875}, "sites": [["La", "2a", 0, 0, 0], ["La", "4i", 0, 0, 0.3013], ["Rh", "4h", 0, 0.1835, 0.5], ["Ga", "2d", 0.5, 0, 0.5], ["Ga", "8l", 0, 0.2802, 0.1309], ["Ga", "8l", 0, 0.3594, 0.3452]], "relaxed_in": "r²SCAN", "starting_structure": "a calculated one from the Alexandria database"}, "ground_state": {"method": "r²SCAN", "program": "our DFT code", "energy_above_hull_meV_per_atom": 63, "magnetic_order": "none"}, "run_times": {"this_property": ["Our DFT code, r²SCAN single point with Bader charges (14 atoms, 324 k-points): 15 s on 16 vCPUs (AMD EPYC)."]}}